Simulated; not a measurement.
{"formula": "Pb2NbO2(SeO3)2Br", "space_group": "P2_1", "property": "electric field gradients and quadrupole couplings", "method": {"name": "r²SCAN", "program": "dft", "known_error": "In our tests on 74 crystals, 83 quadrupole couplings of various elements lay typically 10% from the measured ones, and within 25% four times in five, though small ones can be far off."}, "notes": ["The gradients are for atoms at rest. Vzz is the tensor's principal value of largest size. A coupling is the size of eQVzz/h, for the isotope's tabulated quadrupole moment Q (Stone, IAEA, INDC(NDS)-0833, 2021). A site's number counts its element's sites in the structure's order.", "Spin–orbit coupling is left out, which can move the gradients at and beside Pb. In our tests it moved some heavy elements' by next to nothing, and Bi's in Bi₂Se₃ by over half.", "We haven't compared a gradient at Pb1 and Pb2 with measurement, so the known error doesn't cover it.", "The remaining notes are on the crystal's structure and ground state.", "The gap in r²SCAN is typically 20 to 30% too narrow, by our tests."], "caution": "Some of these results are doubtful; see the notes after them.", "values": {"sites": {"Pb1": {"Vzz_1e21_V_per_m2": -12.8, "asymmetry": 0.54}, "Pb2": {"Vzz_1e21_V_per_m2": 11.1, "asymmetry": 0.31}, "Nb": {"Vzz_1e21_V_per_m2": -5.72, "asymmetry": 0.61, "isotope": "93Nb", "quadrupole_coupling_size_MHz": 44.3, "highest_NQR_line_MHz": 7.15}, "Se1": {"Vzz_1e21_V_per_m2": -35.0, "asymmetry": 0.17}, "Se2": {"Vzz_1e21_V_per_m2": -35.8, "asymmetry": 0.15}, "Br": {"Vzz_1e21_V_per_m2": 4.12, "asymmetry": 0.76, "Vzz_axis": "towards a neighbouring Pb", "isotope": "79Br", "quadrupole_coupling_size_MHz": 30.7, "highest_NQR_line_MHz": 16.8}, "O1": {"Vzz_1e21_V_per_m2": 13.8, "asymmetry": 0.31, "isotope": "17O", "quadrupole_coupling_size_MHz": 8.57, "highest_NQR_line_MHz": 2.52}, "O2": {"Vzz_1e21_V_per_m2": 13.2, "asymmetry": 0.18, "isotope": "17O", "quadrupole_coupling_size_MHz": 8.16, "highest_NQR_line_MHz": 2.43}, "O3": {"Vzz_1e21_V_per_m2": 13.0, "asymmetry": 0.06, "isotope": "17O", "quadrupole_coupling_size_MHz": 8.06, "highest_NQR_line_MHz": 2.42}, "O4": {"Vzz_1e21_V_per_m2": 13.6, "asymmetry": 0.26, "isotope": "17O", "quadrupole_coupling_size_MHz": 8.41, "highest_NQR_line_MHz": 2.49}, "O5": {"Vzz_1e21_V_per_m2": -2.56, "asymmetry": 0.18, "isotope": "17O", "quadrupole_coupling_size_MHz": 1.58, "highest_NQR_line_MHz": 0.472}, "O6": {"Vzz_1e21_V_per_m2": 12.9, "asymmetry": 0.22, "isotope": "17O", "quadrupole_coupling_size_MHz": 8.0, "highest_NQR_line_MHz": 2.38}, "O7": {"Vzz_1e21_V_per_m2": 12.5, "asymmetry": 0.15, "isotope": "17O", "quadrupole_coupling_size_MHz": 7.73, "highest_NQR_line_MHz": 2.31}, "O8": {"Vzz_1e21_V_per_m2": -2.53, "asymmetry": 0.88, "isotope": "17O", "quadrupole_coupling_size_MHz": 1.57, "highest_NQR_line_MHz": 0.423}}}, "structure": {"cell": {"a": 8.697, "b": 5.462, "c": 10.855, "beta": 112.41}, "sites": [["Pb", "2a", 0.1844, 0, 0.1956], ["Pb", "2a", 0.316, 0.4385, 0.5233], ["Nb", "2a", 0.342, 0.4318, 0.9297], ["Se", "2a", 0.112, 0.9344, 0.7953], ["Se", "2a", 0.4839, 0.4342, 0.271], ["Br", "2a", 0.126, 0.9218, 0.4518], ["O", "2a", 0.0935, 0.3919, 0.2597], ["O", "2a", 0.1304, 0.2002, 0.8862], ["O", "2a", 0.1742, 0.7163, 0.9217], ["O", "2a", 0.3203, 0.3705, 0.1264], ["O", "2a", 0.3281, 0.4851, 0.7644], ["O", "2a", 0.4226, 0.6858, 0.3322], ["O", "2a", 0.438, 0.2099, 0.3652], ["O", "2a", 0.4729, 0.132, 0.9664]], "relaxed_in": "r²SCAN", "starting_structure": "a calculated one from the Open Quantum Materials Database"}, "ground_state": {"method": "r²SCAN", "program": "dft", "energy_above_hull_meV_per_atom": 0, "magnetic_order": "none"}, "notes_on_the_results": {"notes": ["By Löwdin's projections, Br's p orbital along the axis of Vzz holds 1.79 electrons, and the two across it 1.83 each on average. These counts move charge from anions to cations, so they compare only between sites with like neighbours, and to about 0.03 electron. In our tests an imbalance of under 0.2 electron followed the gradient poorly.", "Where the asymmetry is near 1, Vzz's sign and axis say little."]}, "run_times": {"this_property": ["r²SCAN single point with electric field gradients (28 atoms, 96 k-points): 29 s on 16 vCPUs (Intel Xeon).", "r²SCAN single point (28 atoms, 96 k-points): 61 s on 16 vCPUs (Intel Xeon).", "Together these used 24 vCPU-minutes."]}}